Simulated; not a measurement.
{"material": "amorphous SiO₂/largely crystalline HfO₂ with an oxide layer of 75% U and 25% Te", "family": "dipole layers between amorphous silica and largely crystalline hafnia", "design": {"dopant": "Te", "codopant": "U", "share": 75}, "added_cations_1e14_per_cm2": {"Te": 1.81, "U": 5.44}, "method": "Learned potentials made this structure. NEP89 quenched the two films, and PET-MAD relaxed them, and then, with every mass set to 25 u, melted the middle of the stack at 5000 K, held it at 3200 K for 4.5 ps, cooled it to 1400 K in 9 ps and then to 100 K, and relaxed it. r²SCAN at 500 eV (PAW, Γ point, dipole correction) then relaxed it for up to 12 steps, towards 0.12 eV/Å. Atoms tagged 0 stayed where the potentials put them, and those tagged 2 moved as one body. The undoped stacks' and crystalline oxides' values were calculated beforehand in the DFT code, with the same PAW files. A threshold shift is the vacuum step of a blank, which is the same stack with a layer of HfO₂, less this stack's.", "check_against_measurements": "This method missed its check: for six elements, differences between mean shifts were 0.32 V off, where 0.25 was allowed and predicting no change gives 0.44. That supports a large change's direction, and not its size. The other quantities are unchecked. No measured shift was compared for Te. No measured shift was compared for U.", "limits": "There is no silicon channel, gate metal or fixed charge, and the layer was put at the interface by hand. The potentials have no explicit long-range electrostatics. PET-MAD's energies favour large dipoles more than r²SCAN's do, so it probably exaggerates differences between layers. The slab's free faces can set its gap. The melt's height is fixed by an assumed volume for each oxide, which the added thickness mostly repeats.", "note": "This is one small glass. Its step scatters from glass to glass by 0.6 to 1.2 V, depending on the layer, so only the mean of many is a prediction. A state's shares are as the DFT code divides it among the atoms, and another division would give other shares.", "zero_of_the_shifts": "The blank only adds HfO₂ to HfO₂, which should shift nothing, yet its vacuum step lies 0.26 ± 0.05 V from that of the stack with no layer, for an unknown cause. So the zero of these shifts is unsure by about that much, and those from the blank were mostly more negative than the measured ones.", "threshold_shift_of_all_cells_V": {"mean": -0.305, "standard_error": 0.071, "cells": 121, "mean_from_the_stack_with_no_layer": -0.029}, "r2SCAN": {"vacuum_step_hafnia_less_silica_eV": -1.301, "slab_gap_eV": 1.69, "highest_filled_state_shares": {"O": 0.9, "Si": 0.0, "Hf": 0.03, "U": 0.07, "Te": 0.0}, "lowest_empty_state_shares": {"O": 0.11, "Si": 0.0, "Hf": 0.0, "U": 0.89, "Te": 0.0}, "threshold_shift_V": -0.284, "largest_force_left_eV_per_angstrom": 0.12, "dopants": {"Te": {"effective_coordination_number": 2.88, "oxygen_bond_angstrom": 1.897, "share_of_its_oxygens_on_Si": 0.33, "share_of_its_oxygens_on_Hf": 0.17}, "U": {"effective_coordination_number": 3.96, "oxygen_bond_angstrom": 1.99, "share_of_its_oxygens_on_Si": 0.15, "share_of_its_oxygens_on_Hf": 0.54}}, "Si_O_Si_bridges": 43, "oxygens_on_one_Si": 10, "O_O_bonds": 0}, "structure_from_the_learned_potentials": {"cell_angstrom": [10.5, 10.5, 30.0], "elements": "O O Si O O O O Si O O O Si O O O Si O Si Si O O O O O O O Si O Si Si O O O Si O O Si O Si O Si O O O O Si O O Si O Si O O O O Si O O Si O O Si Si O O Si Si O Si Si O O O Hf O Hf O Hf Hf Hf Hf Hf O O O O O Hf O O O O O O O Hf O Hf O Hf O Hf O O Hf O Hf O Hf O O O Hf O O O O Hf O O O O O Hf O Hf Hf O O O Hf O Hf O O O O Hf O Hf O O O O O O U O U O O U O O O O Te O U O O O O O O Te U U O O O O O O", "tags": "011101100111100111110100110110010101000001100110000011000111101100001101111222121222221211121211222122211122121111222122121211211211111122222121111111111111111111111111111111", "positions_angstrom": [[8.967, 6.445, 8.093], [1.753, 9.369, 11.926], [2.095, 4.217, 11.75], [5.023, 6.975, 9.504], [9.405, 0.626, 7.979], [8.739, 4.538, 12.853], [9.367, 4.999, 10.299], [9.169, 3.607, 6.224], [5.308, 5.463, 5.266], [7.894, 1.748, 12.785], [6.513, 9.996, 12.322], [9.388, 8.143, 13.244], [3.881, 8.251, 12.057], [7.286, 8.563, 7.857], [1.901, 3.538, 7.506], [0.486, 10.37, 11.859], [8.318, 0.223, 10.46], [2.037, 4.359, 8.883], [9.51, 10.422, 9.437], [2.932, 9.375, 9.601], [4.008, 9.13, 7.346], [3.609, 4.746, 8.999], [6.119, 5.39, 7.698], [0.86, 5.498, 8.767], [3.945, 0.384, 11.391], [0.504, 9.714, 21.209], [3.455, 10.267, 8.342], [0.809, 5.1, 12.168], [3.19, 9.466, 11.188], [6.698, 5.622, 6.146], [3.082, 10.198, 5.184], [0.319, 0.331, 10.311], [2.336, 0.606, 7.518], [7.326, 0.718, 11.652], [7.866, 4.524, 5.799], [2.406, 3.134, 12.902], [9.377, 0.523, 6.352], [7.292, 7.122, 5.791], [1.704, 3.716, 5.904], [3.676, 7.601, 5.05], [1.979, 0.696, 5.923], [8.576, 2.567, 15.575], [6.111, 6.978, 12.117], [3.804, 6.419, 7.23], [4.608, 0.813, 8.864], [4.877, 4.179, 11.415], [4.256, 2.886, 10.643], [8.884, 2.026, 5.9], [8.414, 7.812, 8.768], [9.402, 3.874, 7.81], [4.685, 5.792, 8.421], [0.396, 0.261, 5.775], [1.72, 3.593, 10.278], [6.302, 1.548, 10.732], [2.661, 4.949, 5.341], [9.754, 5.168, 8.714], [0.123, 4.007, 5.542], [4.992, 10.439, 16.64], [1.674, 2.061, 13.823], [5.999, 4.956, 10.51], [7.588, 7.275, 10.06], [7.172, 8.71, 6.223], [9.721, 5.362, 11.861], [9.751, 9.536, 12.46], [8.358, 9.813, 5.854], [4.127, 9.036, 5.729], [3.829, 6.07, 5.647], [2.122, 2.226, 5.347], [6.212, 6.598, 10.572], [4.762, 1.391, 10.392], [5.762, 9.239, 5.557], [9.598, 8.817, 9.154], [7.081, 2.904, 17.498], [9.073, 5.481, 20.842], [7.394, 4.216, 21.318], [3.945, 9.292, 23.415], [0.443, 5.411, 24.895], [2.192, 1.456, 24.518], [8.389, 8.565, 15.926], [7.44, 4.048, 23.425], [7.393, 2.875, 19.642], [2.193, 6.708, 24.523], [9.183, 5.459, 22.943], [7.445, 7.856, 24.95], [9.181, 0.208, 22.932], [0.443, 7.854, 24.945], [2.231, 1.556, 19.073], [0.442, 4.045, 23.42], [7.459, 9.477, 21.278], [5.767, 1.446, 19.109], [2.051, 9.52, 16.309], [5.696, 8.178, 23.134], [4.03, 6.719, 20.932], [2.192, 5.458, 22.939], [9.515, 6.936, 19.596], [2.316, 5.495, 20.822], [7.44, 2.603, 24.947], [7.442, 9.294, 23.415], [9.189, 2.932, 23.131], [4.046, 8.095, 19.419], [9.192, 8.178, 23.131], [0.442, 9.293, 23.416], [7.437, 0.161, 24.889], [0.858, 1.093, 12.8], [7.515, 8.049, 19.478], [7.394, 6.721, 21.007], [9.188, 1.458, 24.517], [5.691, 2.932, 23.133], [2.252, 0.23, 20.712], [5.694, 5.46, 22.941], [5.648, 4.009, 19.439], [4.179, 6.715, 14.446], [5.692, 5.547, 20.771], [2.344, 4.129, 19.35], [3.944, 0.158, 24.888], [2.194, 2.929, 23.128], [0.443, 2.602, 24.94], [9.156, 0.28, 20.749], [5.69, 0.209, 22.929], [3.943, 7.853, 24.945], [3.963, 1.491, 20.958], [2.193, 8.179, 23.131], [7.87, 8.336, 13.819], [5.694, 6.707, 24.528], [1.863, 7.199, 19.836], [3.945, 2.871, 19.513], [5.69, 1.454, 24.518], [7.732, 7.53, 17.498], [3.952, 4.214, 21.299], [0.434, 0.161, 24.888], [5.725, 0.234, 20.807], [0.447, 4.645, 21.229], [5.888, 8.47, 13.361], [2.57, 9.602, 18.959], [0.41, 1.784, 20.738], [6.789, 4.983, 15.124], [7.439, 5.412, 24.905], [9.191, 6.709, 24.527], [3.939, 2.601, 24.947], [3.943, 4.045, 23.422], [2.19, 0.206, 22.935], [7.835, 10.463, 16.218], [3.942, 5.411, 24.897], [4.165, 9.382, 14.298], [8.99, 4.133, 19.39], [0.353, 3.84, 17.583], [7.296, 3.456, 13.995], [0.524, 1.297, 17.081], [6.208, 1.374, 16.858], [3.503, 5.051, 11.7], [10.062, 8.033, 14.696], [5.443, 6.492, 16.519], [9.102, 9.398, 19.337], [5.65, 3.77, 12.761], [1.02, 6.859, 17.358], [6.214, 7.99, 15.505], [2.952, 8.019, 13.928], [10.03, 9.076, 17.041], [0.35, 2.862, 19.063], [5.981, 2.16, 14.958], [3.89, 2.134, 17.339], [9.007, 1.604, 19.117], [5.762, 9.264, 19.378], [2.617, 1.314, 14.887], [9.565, 6.951, 12.175], [9.911, 1.26, 15.512], [0.467, 8.157, 18.487], [2.786, 0.559, 16.899], [7.397, 1.475, 21.091], [3.896, 9.47, 21.224], [0.456, 2.704, 14.699], [4.047, 7.687, 17.41], [5.759, 6.744, 19.066], [4.657, 4.972, 17.05]]}, "structure_after_r2SCAN": {"cell_angstrom": [10.5, 10.5, 30.0], "elements": "O O Si O O O O Si O O O Si O O O Si O Si Si O O O O O O O Si O Si Si O O O Si O O Si O Si O Si O O O O Si O O Si O Si O O O O Si O O Si O O Si Si O O Si Si O Si Si O O O Hf O Hf O Hf Hf Hf Hf Hf O O O O O Hf O O O O O O O Hf O Hf O Hf O Hf O O Hf O Hf O Hf O O O Hf O O O O Hf O O O O O Hf O Hf Hf O O O Hf O Hf O O O O Hf O Hf O O O O O O U O U O O U O O O O Te O U O O O O O O Te U U O O O O O O", "tags": "011101100111100111110100110110010101000001100110000011000111101100001101111222121222221211121211222122211122121111222122121211211211111122222121111111111111111111111111111111", "positions_angstrom": [[8.967, 6.445, 8.093], [1.786, 9.29, 11.903], [2.152, 4.181, 11.735], [5.037, 6.963, 9.513], [9.405, 0.626, 7.979], [8.815, 4.476, 12.823], [9.379, 4.939, 10.287], [9.169, 3.607, 6.224], [5.308, 5.463, 5.266], [7.988, 1.682, 12.725], [6.563, 9.926, 12.351], [9.482, 8.081, 13.158], [3.936, 8.173, 11.991], [7.286, 8.563, 7.857], [1.901, 3.538, 7.506], [0.546, 10.322, 11.823], [8.324, 0.154, 10.432], [2.04, 4.362, 8.877], [9.532, 10.398, 9.418], [2.934, 9.358, 9.586], [4.008, 9.13, 7.346], [3.61, 4.75, 9.005], [6.119, 5.39, 7.698], [0.86, 5.498, 8.767], [3.954, 0.339, 11.39], [0.692, 9.312, 21.032], [3.455, 10.267, 8.342], [0.859, 5.052, 12.161], [3.224, 9.408, 11.166], [6.698, 5.622, 6.146], [3.082, 10.198, 5.184], [0.342, 0.311, 10.29], [2.336, 0.606, 7.518], [7.348, 0.631, 11.633], [7.866, 4.524, 5.799], [2.48, 3.099, 12.888], [9.377, 0.523, 6.352], [7.292, 7.122, 5.791], [1.704, 3.716, 5.904], [3.676, 7.601, 5.05], [1.979, 0.696, 5.923], [8.672, 2.324, 15.499], [6.172, 6.915, 12.11], [3.804, 6.419, 7.23], [4.608, 0.813, 8.864], [4.926, 4.154, 11.42], [4.29, 2.86, 10.662], [8.884, 2.026, 5.9], [8.414, 7.812, 8.768], [9.402, 3.874, 7.81], [4.685, 5.792, 8.421], [0.396, 0.261, 5.775], [1.754, 3.567, 10.268], [6.304, 1.474, 10.76], [2.661, 4.949, 5.341], [9.754, 5.168, 8.714], [0.123, 4.007, 5.542], [5.165, 10.243, 16.501], [1.777, 1.995, 13.785], [6.025, 4.926, 10.486], [7.6, 7.273, 10.059], [7.172, 8.71, 6.223], [9.78, 5.314, 11.824], [9.798, 9.51, 12.427], [8.358, 9.813, 5.854], [4.127, 9.036, 5.729], [3.829, 6.07, 5.647], [2.122, 2.226, 5.347], [6.237, 6.566, 10.558], [4.769, 1.358, 10.399], [5.762, 9.239, 5.557], [9.623, 8.797, 9.131], [7.25, 2.676, 17.411], [9.255, 5.166, 20.712], [7.582, 3.886, 21.181], [4.129, 8.93, 23.271], [0.628, 5.049, 24.751], [2.376, 1.093, 24.375], [8.546, 8.344, 15.854], [7.624, 3.686, 23.281], [7.578, 2.563, 19.545], [2.377, 6.346, 24.379], [9.367, 5.096, 22.8], [7.629, 7.494, 24.806], [9.365, -0.155, 22.788], [0.627, 7.492, 24.802], [2.425, 1.274, 18.874], [0.627, 3.683, 23.277], [7.634, 9.133, 21.139], [6.002, 1.126, 18.966], [2.163, 9.375, 16.177], [5.88, 7.816, 22.991], [4.209, 6.39, 20.843], [2.376, 5.095, 22.796], [9.72, 6.662, 19.527], [2.498, 5.177, 20.686], [7.624, 2.241, 24.804], [7.626, 8.932, 23.272], [9.373, 2.57, 22.988], [4.179, 7.784, 19.33], [9.376, 7.816, 22.988], [0.626, 8.931, 23.273], [7.621, -0.201, 24.746], [0.957, 1.043, 12.754], [7.665, 7.753, 19.378], [7.559, 6.382, 20.858], [9.372, 1.095, 24.374], [5.875, 2.569, 22.99], [2.401, -0.064, 20.576], [5.878, 5.098, 22.798], [5.827, 3.698, 19.308], [4.405, 6.627, 14.307], [5.862, 5.223, 20.64], [2.534, 3.824, 19.206], [4.128, -0.204, 24.744], [2.378, 2.566, 22.985], [0.627, 2.239, 24.797], [9.354, -0.028, 20.623], [5.874, -0.154, 22.786], [4.127, 7.49, 24.802], [4.145, 1.158, 20.782], [2.377, 7.816, 22.987], [7.976, 8.222, 13.764], [5.878, 6.345, 24.384], [2.121, 6.865, 19.632], [4.124, 2.583, 19.375], [5.875, 1.092, 24.374], [7.905, 7.236, 17.39], [4.12, 3.88, 21.153], [0.619, -0.202, 24.744], [5.902, -0.096, 20.671], [0.627, 4.285, 21.053], [5.975, 8.366, 13.385], [2.718, 9.321, 18.833], [0.632, 1.368, 20.601], [6.972, 4.868, 15.074], [7.624, 5.049, 24.762], [9.376, 6.346, 24.384], [4.124, 2.238, 24.804], [4.127, 3.682, 23.278], [2.374, -0.157, 22.792], [8.023, 10.242, 16.161], [4.127, 5.048, 24.753], [4.175, 9.246, 14.252], [9.167, 3.834, 19.247], [0.545, 3.648, 17.516], [7.409, 3.343, 13.93], [0.639, 1.109, 16.996], [6.413, 1.15, 16.75], [3.553, 5.028, 11.713], [10.205, 7.916, 14.574], [5.617, 6.305, 16.448], [9.237, 9.115, 19.194], [5.739, 3.736, 12.748], [1.044, 6.628, 17.246], [6.363, 7.884, 15.484], [3.067, 7.825, 13.827], [10.216, 8.821, 16.956], [0.52, 2.587, 18.931], [6.093, 2.084, 14.904], [4.133, 1.918, 17.217], [9.197, 1.321, 19.005], [5.923, 8.956, 19.244], [2.714, 1.214, 14.836], [9.624, 6.91, 12.068], [10.066, 1.1, 15.41], [0.617, 7.92, 18.426], [2.969, 0.361, 16.788], [7.581, 1.14, 20.979], [4.064, 9.139, 21.086], [0.558, 2.596, 14.684], [4.175, 7.454, 17.297], [5.89, 6.444, 18.931], [4.788, 4.781, 16.863]]}, "run_times": ["melt and quench of 2 cells with the learned potential PET-MAD, 64 runs (174 atoms): 2,227 to 6,177 s each on 4 vCPUs (AMD EPYC, Intel Xeon).", "r²SCAN relaxation, 127 runs (174 atoms): 573 to 6,241 s each on 16 vCPUs (AMD EPYC, Intel Xeon).", "HSE06 single point, 4 runs (174 atoms): 844 to 1,177 s each on 16 vCPUs (AMD EPYC)."]}